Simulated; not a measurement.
{"formula": "La3BiTe2", "space_group": "Immm", "property": "electric field gradients and quadrupole couplings", "method": {"name": "r²SCAN+rVV10", "program": "dft", "known_error": "In our tests on 74 crystals, 83 quadrupole couplings of various elements lay typically 10% from the measured ones, and within 25% four times in five, though small ones can be far off."}, "notes": ["The gradients are for atoms at rest. Vzz is the tensor's principal value of largest size. A coupling is the size of eQVzz/h, for the isotope's tabulated quadrupole moment Q (Stone, IAEA, INDC(NDS)-0833, 2021, and for Bi arXiv:2503.19488). A site's number counts its element's sites in the structure's order. The gradients are calculated with harder PAW data than usual, which can change the gradients at elements other than Bi by about a tenth.", "Spin–orbit coupling is left out, which can move the gradients at and beside Bi and Te. In our tests it moved some heavy elements' by next to nothing, and Bi's in Bi₂Se₃ by over half."], "caution": "Some of these results are doubtful; see the notes after them.", "structure": {"cell": {"a": 4.622, "b": 6.52, "c": 13.786}, "sites": [["La", "2a", 0, 0, 0], ["La", "4i", 0, 0, 0.3337], ["Bi", "2d", 0.5, 0, 0.5], ["Te", "4j", 0.5, 0, 0.1667]], "relaxed_in": "r²SCAN+rVV10", "starting_structure": "a calculated one from the Alexandria database"}, "values": {"sites": {"La1": {"Vzz_1e21_V_per_m2": -4.4, "asymmetry": 0.03, "isotope": "139La", "quadrupole_coupling_size_MHz": 21.9, "highest_NQR_line_MHz": 4.7}, "La2": {"Vzz_1e21_V_per_m2": 2.39, "asymmetry": 0.09, "isotope": "139La", "quadrupole_coupling_size_MHz": 11.9, "highest_NQR_line_MHz": 2.54}, "Bi": {"Vzz_1e21_V_per_m2": 3.54, "asymmetry": 0.68, "Vzz_axis": "along b (towards a neighbouring La)", "isotope": "209Bi", "quadrupole_coupling_size_MHz": 36.1, "highest_NQR_line_MHz": 5.78}, "Te": {"Vzz_1e21_V_per_m2": 0.62, "asymmetry": 0.5}}}, "ground_state": {"method": "r²SCAN+rVV10", "program": "dft", "energy_above_hull_meV_per_atom": 0, "magnetic_order": "none"}, "notes_on_the_results": {"notes": ["At Bi, a coarser mesh of k-points changes the gradient by 9%.", "By Löwdin's projections, Bi's p orbital along the axis of Vzz holds 1.28 electrons, and the two across it 1.28 each on average. These counts move charge from anions to cations, so they compare only between sites with like neighbours, and to about 0.03 electron. In our tests an imbalance of under 0.2 electron followed the gradient poorly.", "At La1, La2 and Te, a coarser mesh of k-points may change the gradient by up to a quarter, or by 0.04 × 10²¹ V/m² where it is small."]}, "run_times": {"this_property": ["r²SCAN+rVV10 single point with electric field gradients, 2 runs (6 atoms, 800 eV cutoff): 37 s (960 k-points) and 61 s (1,944 k-points) on 16 vCPUs (AMD EPYC).", "r²SCAN+rVV10 single point (6 atoms, 480 k-points): 35 s on 4 vCPUs (AMD EPYC).", "Together these used 28 vCPU-minutes."]}}